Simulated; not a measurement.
{"formula": "BaPdPtO6", "space_group": "P312", "property": "refractive index and optical absorption", "method": {"name": "r²SCAN by independent particles, moved to HSE06's gap, without excitons, local fields, phonons or spin–orbit coupling", "program": "dft", "known_error": "In our test on PbTe, whose gap spin–orbit coupling nearly closes, this method falsely made it a solar cell of 28% efficiency."}, "notes": ["Spin–orbit coupling, which is left out, may change the gap and this spectrum.", "The onsets share the error of HSE06's gap. In our one test on a magnet of a 4d or 5d metal HSE06's gap was about 2 eV wider than the measured one, and in 44 magnetic insulators of 3d metals it missed by 0.7 eV on average.", "The remaining notes are on the crystal's structure and ground state.", "With spin–orbit coupling a gap in r²SCAN is usually too narrow, so it needn't be nearer the real one than the gap without.", "The magnetic orders were compared without spin–orbit coupling, which is strong on Pt, and can change which is lowest.", "r²SCAN can choose the wrong magnetic order, or give one to a crystal that really has none."], "caution": "Some of these results are doubtful; see the notes after them.", "values": {"refractive_index_at_long_wavelengths": 3.13, "electronic_permittivity": 9.89, "refractive_index_at_589_nm": 0.99, "refractive_index_at_589_nm_by_polarisation": {"across c": 0.51, "along c": 1.94}, "birefringence_at_long_wavelengths": 0.651, "birefringence_at_589_nm": 1.433, "abbe_number": null, "onset_of_direct_absorption_at_1_per_μm_eV": 1.23, "onset_above_band_gap_eV": 0.26, "onset_of_direct_absorption_at_10_per_μm_eV": 1.29, "direct_absorption_at_589_nm_per_μm": 14, "efficiency_of_an_ideal_solar_cell_0.5_μm_thick_by_direct_absorption_percent": 23.9}, "structure": {"cell": {"a": 5.233, "c": 5.756}, "sites": [["Ba", "1a", 0, 0, 0], ["Pd", "1d", "1/3", "2/3", 0.5], ["Pt", "1f", "2/3", "1/3", 0.5], ["O", "6l", 0.3798, 0.0034, 0.6896]], "relaxed_in": "r²SCAN", "starting_structure": "a calculated one from the Alexandria database"}, "ground_state": {"method": "r²SCAN", "program": "dft", "energy_above_hull_meV_per_atom": 85, "magnetic_order": "antiferromagnetic"}, "notes_on_the_results": {"notes": ["Spin–orbit coupling takes much of r²SCAN's gap, so this spectrum, which lacks it, may be far from the real one.", "Every transition is moved up by 0.78 eV, which makes the least direct gap 1.21 eV, as in HSE06. The band gap in HSE06 is 0.97 eV, and without phonons nothing is absorbed between the two.", "The transition across r²SCAN's least direct gap is weak: its Kane energy 2|p|²/m is 0.02 eV, as a mean over polarisations (0.02 across c and 0.00 along c). That is summed over the 2 transitions within about 0.03 eV of the lowest. No transition at that point up to 3.0 eV higher has a mean Kane energy of 1 eV. But absorption is strong just above that gap, so the transition across the least direct gap doesn't describe the edge.", "The polarisations' onsets lie close together: their spread, from where one reaches 1 per μm to where all do, is 0.08 eV.", "Up to 8 eV, the mean ε₂, smoothed by 0.1 eV, has 6 peaks, of which the lowest in energy and the most prominent are 20 at 1.6 eV, 4.8 at 3.3 eV, 7.3 at 4.7 eV and 11 at 6.4 eV.", "Light of 589 nm lies above the direct gap, so the index there is the real part of a complex one, which we haven't tested and which can change fast with the wavelength. The mean index rises by 1.4138 from 656 to 486 nm, for an Abbe number of 0.0, which doesn't count, since the crystal absorbs at or near those wavelengths.", "The mean indices, the absorption, its onsets and the efficiency are from n and k averaged over the three principal polarisations, whose permittivities are the eigenvalues of the complex tensor. The electronic permittivity is the mean of those eigenvalues in the static limit, and so needn't be the mean index squared. At 589 nm the three polarisations have indices of 0.51, 0.51 and 1.94, and coefficients 4πk/λ of 15, 15 and 13 per μm. Where the polarisations differ much, a real film or powder can be far from their mean, depending on its grains' size and orientation. Strong transitions at lower photon energies push at least one polarisation's ε₁ near or below zero there. Local fields and those transitions' lifetimes would move and weaken that resonance, so the values at this wavelength are only rough.", "Sunlight (AM1.5G) offers 50.0 mA/cm² above the band gap of 0.97 eV, of which a film 500 nm thick on a mirror, with no reflection at its front, absorbs 38.6 by direct transitions. With only the radiative loss of a perfect absorber with that gap, a film's efficiency would be 23.9%. That is as uncertain as the absorption near the edge.", "The shift exceeds the gap that it corrects, so the strength of the absorption near the edge is uncertain. Where that absorption is strong, the index is uncertain too, even at long wavelengths. In a magnet one shift for all transitions is crude, and those within an ion's own shell, which colour many such crystals, are missing. If p, d or f levels of Pt form a band edge, spin–orbit coupling mixes them, which can brighten a weak or forbidden transition, though not one that parity forbids.", "HSE06 can hold up moments and open a false gap in a compound of a 4d or 5d metal that is really a metal, as many ruthenates and molybdates are.", "The remaining notes are on the crystal's structure and ground state.", "Without a U, the gap in r²SCAN of a compound with moments on an open d shell can be several times too narrow."]}, "run_times": {"this_property": ["HSE06 single point with band energies, 2 runs (18 atoms, 32 k-points, bands at 1 k-point, spin-polarised): 46 to 51 s each on 16 vCPUs (AMD EPYC).", "PBEsol+U single point, 6 runs (18 atoms, 12 k-points, spin-polarised): 8 to 12 s each on 4 vCPUs (AMD EPYC), summing to 65 s.", "PBEsol+U search for the lowest filling of the orbitals (18 atoms, 12 k-points, spin-polarised, light settings): 6 s on 4 vCPUs (AMD EPYC).", "r²SCAN single point with independent-particle optics (18 atoms, 196 k-points, 170 bands, k·p interpolation between the k-points, spin-polarised): 51 s on 16 vCPUs (AMD EPYC).", "r²SCAN single point with independent-particle optics (18 atoms, 196 k-points, 1 k-point for the optics, 52 empty bands, spin-polarised): 24 s on 16 vCPUs (AMD EPYC).", "Together these used 51 vCPU-minutes."]}}